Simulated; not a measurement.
{"formula": "K2TaCl4F2", "space_group": "C2/m", "property": "band gap", "method": {"name": "HSE06, without phonons or spin–orbit coupling", "program": "dft", "known_error": "In our one test on a magnet of a 4d or 5d metal HSE06's gap was about 2 eV wider than the measured one, and in 44 magnetic insulators of 3d metals it missed by 0.7 eV on average."}, "notes": ["Whether the gap is direct is judged in the zone of the magnetic cell, which is twice as large as the crystal's primitive cell and folds its bands.", "Spin–orbit coupling, which is left out, may change this gap.", "An atomic sphere holds only a third to three quarters of a 4d or 5d ion's spin.", "The remaining notes are on the crystal's structure and ground state.", "The magnetic orders were compared without spin–orbit coupling, which is strong on Ta, and can change which is lowest.", "r²SCAN+rVV10 can choose the wrong magnetic order, or give one to a crystal that really has none."], "values": {"band_gap_eV": 2.49, "gap_type": "direct", "least_direct_gap_eV": 2.49, "band_gap_with_spin_orbit_eV": null, "sizes_of_the_largest_moments_within_atomic_spheres_μB": {"Ta": 0.34}}, "structure": {"cell": {"a": 8.563, "b": 9.871, "c": 6.486, "beta": 130.21}, "sites": [["K", "4g", 0, 0.2171, 0], ["Ta", "2c", 0, 0, 0.5], ["Cl", "4h", 0, 0.2473, 0.5], ["Cl", "4i", 0.2891, 0, 0.983], ["F", "4i", 0.171, 0, 0.4064]], "relaxed_in": "r²SCAN+rVV10", "starting_structure": "a calculated one, made by putting other elements into a structure from the Materials Project or the Crystallography Open Database and relaxing it with the learned potential PET-OMat"}, "ground_state": {"method": "r²SCAN+rVV10", "program": "dft", "energy_above_hull_meV_per_atom": 16, "band_gap_eV": 1.41, "band_gap_with_spin_orbit_eV": 1.34, "magnetic_order": "antiferromagnetic"}, "notes_on_the_results": {"notes": ["HSE06 with spin–orbit coupling isn't set up here for magnets. The change that the coupling makes in r²SCAN+rVV10 would leave a gap of 2.42 eV, but what it does to this partly filled shell there needn't hold in HSE06."]}, "run_times": {"this_property": ["HSE06 single point with band energies (18 atoms, 30 k-points, bands at 5 k-points, spin-polarised): 82 s on 16 vCPUs (Intel Xeon)."]}}